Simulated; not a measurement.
{"formula": "HoFeO3", "space_group": "Pnma", "property": "lattice thermal conductivity", "of": {"temperature_K": 600}, "method": {"name": "the phonons' Boltzmann equation with three-phonon, four-phonon and isotope scattering but none by spins, and wave-like tunnelling between branches, on forces from r²SCAN+U", "program": "Our DFT code, phono3py 4.13 and FourPhonon 1.3, with our own scripts for the force constants", "known_error": "In our test of r²SCAN near 300 K on 7 crystals with such strongly damped phonons, it was typically a factor of 1.4 from the measured value, and mostly too low. None of those was a metal or a magnet, or held hydrogen."}, "notes": ["The conductivity is a mean over directions, for the perfect lattice as it is at 0 K, whether or not that survives to this temperature.", "The force constants were fitted to the forces in 70 randomly displaced supercells, with Born charges found by perturbation theory in our DFT code with PBEsol+U, on the crystal as relaxed in that, with a U of 3.5 eV on Fe.", "The forces are those of the antiferromagnetic state that was calculated, at 0 K. Heat that the spins carry is left out, and so is their scattering of phonons. That scattering would lower the lattice's part, above all where the spins are disordered. In our test at 300 K, MnF₂, MnO and MnTe, and NiO and Fe₂O₃ with a U, came out at 0.7 to 1.4 times their measured conductivities, but Cr₂O₃ at 3.4 times.", "The strongest bonds set the cubic forces' share, which says little of a loosely held atom.", "The carriers' medians are weighted by the heat that each mode carries, and that of the free path needn't be the product of the other two. These medians follow whichever modes still carry the heat, so more scattering can raise them.", "Branches are counted from the lowest at each wavevector.", "The phonons' mesh has 315 wavevectors, and a listed mode's share of the heat is that of all its equivalent wavevectors together. The modes nearest Γ also stand for the longer waves that the mesh misses, so their shares, and those of the lowest frequencies, depend on the mesh. The four-phonon rates are sampled at random, so the lifetime and share of a mode that is scattered mostly that way can be far off.", "Tunnelling between branches is in the conductivity, and is left out of the shares of the heat and of the medians.", "The 4f levels of Ho, which scatter phonons and hold heat in a real crystal, are left out.", "An element's sites are numbered in the order in which the structure lists them.", "The heat capacity and the diffusivity too are the vibrations' alone.", "Wavevectors q are in the reciprocal axes of the conventional cell.", "Our tests of these vibrations against measurement had no crystal with a partly filled 4f shell in the core.", "The remaining notes are on the crystal's structure and ground state.", "Ho is calculated as trivalent, with its 4f electrons held in the core, so their moment and levels are left out. Its PAW file is pslibrary's, regenerated with an added f projector that was set by agreement with VASP.", "In our tests on oxides, the gap in r²SCAN with a U missed measured ones by 0.5 eV on average, and was about as often too wide as too narrow.", "r²SCAN+U can choose the wrong magnetic order, or give one to a crystal that really has none."], "caution": "Some of these results are doubtful; see the notes after them.", "structure": {"cell": {"a": 5.587, "b": 7.601, "c": 5.25}, "sites": [["Ho", "4c", 0.0707, 0.25, 0.4795], ["Fe", "4a", 0, 0, 0], ["O", "4c", 0.4574, 0.25, 0.6166], ["O", "8d", 0.1948, 0.5597, 0.6917]], "relaxed_in": "r²SCAN+U (U = 2.5 eV on Fe)", "starting_structure": "a measured one from the Crystallography Open Database"}, "values": {"conductivity_W_per_m_K": 2.8, "conductivity_by_axis_W_per_m_K": {"a": 2.8, "b": 2.7, "c": 2.9}, "isotopically_pure_conductivity_W_per_m_K": 2.8, "conductivity_in_100_nm_grains_W_per_m_K": 2.3, "frequency_below_which_heat_is_carried_in_100_nm_grains_cm-1": {"50%": 68, "90%": 339}, "percent_of_heat_by_the_lowest_three_branches_in_100_nm_grains": 58, "lattice_thermal_diffusivity_mm2_per_s": 0.8, "isochoric_heat_capacity_MJ_per_m3_K": 3.49, "heat_carriers": {"median_free_path_nm": 20, "median_speed_km_per_s": 2.8, "median_lifetime_ps": 6.4, "percent_of_heat_capacity_that_carries_half_the_heat": 0.36}, "frequency_below_which_heat_is_carried_cm-1": {"50%": 62, "90%": 278}, "percent_of_heat_by_frequency_cm-1": {"0 to 50": 37, "50 to 100": 35, "100 to 150": 6, "150 to 200": 3, "200 to 250": 7, "250 to 300": 3, "300 to 350": 1, "350 to 400": 2, "400 to 450": 1, "over 450": 4}, "percent_of_heat_by_branch": {"1": 19, "2": 22, "3": 27, "4": 2, "5": 1, "6": 1, "7 to 60": 28}, "modes_that_carry_the_most_heat": [{"branch": 3, "at": "q = (0, 0, 1/9)", "equivalent_wavevectors": 2, "frequency_cm-1": 44, "speed_km_per_s": 6.0, "lifetime_ps": 24, "percent_of_heat": 7.0}, {"branch": 3, "at": "q = (1/7, 0, 0)", "equivalent_wavevectors": 2, "frequency_cm-1": 54, "speed_km_per_s": 5.9, "lifetime_ps": 15, "percent_of_heat": 5.6}, {"branch": 3, "at": "q = (1/7, 1/5, 0)", "equivalent_wavevectors": 4, "frequency_cm-1": 76, "speed_km_per_s": 5.3, "lifetime_ps": 7.4, "percent_of_heat": 3.8}, {"branch": 3, "at": "q = (0, 1/5, 1/9)", "equivalent_wavevectors": 4, "frequency_cm-1": 65, "speed_km_per_s": 5.0, "lifetime_ps": 8.2, "percent_of_heat": 3.7}, {"branch": 1, "at": "q = (1/7, 0, 1/9)", "equivalent_wavevectors": 4, "frequency_cm-1": 36, "speed_km_per_s": 3.0, "lifetime_ps": 20, "percent_of_heat": 3.1}, {"branch": 2, "at": "q = (1/7, 1/5, 1/9)", "equivalent_wavevectors": 8, "frequency_cm-1": 46, "speed_km_per_s": 2.9, "lifetime_ps": 10, "percent_of_heat": 2.8}, {"branch": 3, "at": "q = (1/7, 0, 1/9)", "equivalent_wavevectors": 4, "frequency_cm-1": 68, "speed_km_per_s": 5.6, "lifetime_ps": 4.8, "percent_of_heat": 2.6}, {"branch": 2, "at": "q = (1/7, 0, 0)", "equivalent_wavevectors": 2, "frequency_cm-1": 33, "speed_km_per_s": 3.7, "lifetime_ps": 17, "percent_of_heat": 2.6}], "heat_capacity_weighted_anharmonic_linewidth_percent_of_frequency": 5.5, "cubic_forces_at_classical_thermal_displacements_percent_of_harmonic": 20, "four_phonon_percent_of_heat_carrying_phonons_scattering": 16, "tunnelling_percent_of_conductivity": 24}, "ground_state": {"method": "r²SCAN+U", "program": "our DFT code", "energy_above_hull_meV_per_atom": 0, "magnetic_order_without_4f_moments": "antiferromagnetic"}, "notes_on_the_results": {"notes": ["The conductivity would be 17% higher without four-phonon scattering, and unchanged in the relaxation-time approximation.", "Our own correction for the longest sound waves, which phono3py's mesh samples poorly, gives 14% of the conductivity.", "The grains' walls are taken to scatter every phonon. The conductivity in grains includes 0.66 W/(m K) of tunnelling, which was calculated again with the walls' scattering added to the modes' widths.", "Tunnelling isn't calculated again for the mean values without four-phonon scattering and with one isotope of each element, but is held at 0.66 W/(m K).", "By the fitted force constants, the lowest optical mode at Γ is 78 cm⁻¹, moving the atoms mostly along b, with 80% of its kinetic energy on Ho and 12% on O (12% on O2); and the lowest mode of the waves that double the cell, at q = (0, 1/2, 0), is 67 cm⁻¹, moving the atoms mostly along c, with 71% of its kinetic energy on Ho, 16% on Fe and 14% on O (10% on O2). A mode can be low because its atoms are heavy, so these shares needn't show which atom is held most loosely.", "At 600 K its phonons are strongly damped. Heat then also shifts their frequencies, which is left out, and can change the value by a third or more.", "A separate calculation of its harmonic spectrum, by frozen waves, found no imaginary mode at its own wavevectors."]}, "run_times": {"this_property": ["Drawing of randomly displaced supercells: 2 s on 4 vCPUs (AMD EPYC).", "Our DFT code, r²SCAN+U single point, 74 runs (spin-polarised): from 13 s (60 atoms, 6 k-points) to 58 s (100 atoms, 2×2×2 k-mesh) on 16 vCPUs (AMD EPYC), summing to 36 min.", "Our DFT code, PBEsol+U single point (20 atoms, 54 k-points, spin-polarised): 25 s on 4 vCPUs (AMD EPYC).", "Our DFT code, PBEsol+U single point (20 atoms, 200 k-points, spin-polarised): 25 s on 16 vCPUs (AMD EPYC).", "Our DFT code, PBEsol+U relaxation (20 atoms, 54 k-points, spin-polarised, 6 steps): 48 s on 16 vCPUs (AMD EPYC).", "Our DFT code, PBEsol+U single point with band energies, 2 runs (20 atoms, 200 k-points, spin-polarised): 28 s (bands at 5 k-points) and 39 s (bands at 101 k-points) on 16 vCPUs (AMD EPYC).", "Our DFT code, PBEsol+U DFPT permittivity and Born charges with their ground state (20 atoms, 72 k-points, 288-point k-mesh for the field's response in a reduced basis, spin-polarised): 5.6 min on 16 vCPUs (AMD EPYC).", "phono3py and FourPhonon, phonon Boltzmann transport with three-phonon scattering and randomly sampled four-phonon processes, after a fit of force constants to given forces (20 atoms, 315 three-phonon q-points): 4.4 min on 16 vCPUs (AMD EPYC).", "Together these used 13 vCPU-hours."]}}